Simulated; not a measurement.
{"formula": "AgSn3Cl7", "space_group": "P2_1", "property": "Mössbauer parameters", "of": {"nucleus": "119Sn"}, "method": {"name": "r²SCAN+rVV10", "program": "dft", "known_error": "In our tests its isomer shifts missed 27 measured ones by 0.12 mm/s on average, and its splittings were typically a quarter off, and too large for tin(II)."}, "notes": ["The parameters are for atoms at rest. Velocities are for the γ ray of 23.87 keV. The splitting has the sign of eQVzz, for the excited level's tabulated quadrupole moment Q of −132 mb (Stone, IAEA, INDC(NDS)-0833, 2021). A site's number counts its element's sites in the structure's order.", "The isomer shift is against CaSnO₃ or SnO₂, from the density at the nucleus by a straight line that is fitted to the measured shifts of 27 sites. How well it ranks similar crystals hasn't been tested.", "Spin–orbit coupling is left out, which can move the gradients at and beside Sn. In our tests it moved some heavy elements' by next to nothing, and Bi's in Bi₂Se₃ by over half.", "The remaining notes are on the crystal's structure and ground state.", "r²SCAN+rVV10 puts Cu's and Ag's filled d levels too high, so such a compound's gap is typically 1 to 2 eV too narrow, and can close.", "With spin–orbit coupling a gap in r²SCAN+rVV10 is usually too narrow, so it needn't be nearer the real one than the gap without."], "caution": "The crystal's structure or ground state is in some doubt; see the notes after the results.", "values": {"sites": {"Sn1": {"isomer_shift_mm_per_s": 3.62, "quadrupole_splitting_mm_per_s": 1.51, "Vzz_1e21_V_per_m2": -17.2, "asymmetry": 0.59, "Vzz_axis": "at 39° to its shortest bond (to Cl)"}, "Sn2": {"isomer_shift_mm_per_s": 3.77, "quadrupole_splitting_mm_per_s": 1.03, "Vzz_1e21_V_per_m2": -12.2, "asymmetry": 0.3, "Vzz_axis": "at 36° to its shortest bond (to Cl)"}, "Sn3": {"isomer_shift_mm_per_s": 3.8, "quadrupole_splitting_mm_per_s": 1.22, "Vzz_1e21_V_per_m2": -14.5, "asymmetry": 0.3, "Vzz_axis": "at 38° to its shortest bond (to Cl)"}}, "mean_isomer_shift_mm_per_s": 3.73}, "structure": {"cell": {"a": 6.912, "b": 10.762, "c": 8.606, "beta": 104.56}, "sites": [["Ag", "2a", -0.0271, 0, -0.0419], ["Sn", "2a", -0.0838, 0.3196, 0.6657], ["Sn", "2a", 0.3571, 0.4066, 0.4979], ["Sn", "2a", 0.4501, 0.1947, 1.0325], ["Cl", "2a", 0.1211, 0.516, 0.748], ["Cl", "2a", 0.0765, 0.2522, 1.0102], ["Cl", "2a", -0.017, 0.3704, 0.3731], ["Cl", "2a", 0.2225, 0.1887, 0.6776], ["Cl", "2a", 0.3389, 0.5507, 0.2523], ["Cl", "2a", 0.3538, 0.9691, 0.0564], ["Cl", "2a", 0.5252, 0.7147, 0.6506]], "relaxed_in": "r²SCAN+rVV10", "starting_structure": "a calculated one from the Alexandria database"}, "ground_state": {"method": "r²SCAN+rVV10", "program": "dft", "energy_above_hull_meV_per_atom": 45, "magnetic_order": "none"}, "notes_on_the_results": {"notes": ["By Löwdin's projections, Sn1's valence shell holds 1.85 s and 1.47 p electrons, of which the p orbital along the axis of Vzz holds 0.62 electrons, and the two across it 0.42 each on average; Sn2's valence shell holds 1.88 s and 1.42 p electrons, of which the p orbital along the axis of Vzz holds 0.56 electrons, and the two across it 0.43 each on average; Sn3's valence shell holds 1.89 s and 1.38 p electrons, of which the p orbital along the axis of Vzz holds 0.57 electrons, and the two across it 0.41 each on average. These counts move charge from anions to cations, so they compare only between sites with like neighbours, and to about 0.03 electron. In our tests an imbalance of under 0.2 electron followed the gradient poorly. In a few test crystals an s electron was worth about +3.6 mm/s of shift, and a p electron −0.4.", "The remaining notes are on the crystal's structure and ground state.", "The crystal's relaxation moved far from the starting structure."]}, "run_times": {"this_property": ["r²SCAN+rVV10 single point with electric field gradients (22 atoms, 72 k-points): 34 s on 16 vCPUs (Intel Xeon).", "r²SCAN+rVV10 single point (22 atoms, 72 k-points): 48 s on 16 vCPUs (Intel Xeon).", "Together these used 22 vCPU-minutes."]}}